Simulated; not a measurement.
{"subject": "Diffusion of Zn along the Σ27 (115)[1-10] symmetric tilt boundary of Cu (fcc)", "series": ["Solutes and the host's own atoms diffusing along the Σ27 (115)[1-10] symmetric tilt boundary of Cu (fcc), in which the moving element changes", "Diffusion of Zn along grain boundaries of Cu (fcc), in which the boundary changes", "Diffusion of Zn along the Σ27 (115)[1-10] symmetric tilt boundary of metals, in which the host changes"], "method": "Plane-wave PAW r²SCAN, at a cutoff of 450 eV, with no spin–orbit coupling, zero-point energy, tunnelling or entropy. The periodic cell has 216 sites and one defect, 7.6 Å from its images. Its size is fixed, as are the atoms at its second boundary, 12.5 Å away. The perfect crystal's cell has 108 sites, and meshes that are about as dense. A learned potential proposed the defect's forms and the hops between them, some of several atoms at once, within about 4.5 Å of the boundary. An optimiser of ours then relaxed on r²SCAN's forces the forms that might be lowest, and the forms and saddles of the lowest routes, aiming at 0.03 eV/Å, on 3 k-points and with a Gaussian smearing of 0.25 eV. Those runs had no spin. It passed by those of the host's hops that the potential, corrected by the case's DFT results, put about 0.3 eV or more under their route's top. Hops in which atoms pass from site to site in a ring round the cell were left out. Each relaxed hop was traced from end to end, in steps that move no atom by more than about 1 Å, so a short one may have no points but its ends and its top. No frequencies were calculated. Each energy is a single point on 24 k-points, with a search for lower electronic states, extrapolated from a smearing of 0.15 eV. There the program solves a few k-points and interpolates to the rest, and the search's trials take a coarser mesh. The other methods are such single points on r²SCAN's deciding structures, on 24 k-points, scaled to their own volume of Cu: PBEsol (360 eV, lengths × 0.9964) and RPBE (360 eV, lengths × 1.0269). Lengths, charges and moments are r²SCAN's. A route is a chain of hops that carries Zn on without end, at least partly along the named direction, and its migration barrier is its highest point over that defect's lowest form. A guest and its vacancy or extra atom travel together, within about half the cell's width, so routes on which they part are left out. Each activation energy counts from the lowest state in its own cell, so where the boundary binds the mover it can have a higher one than the crystal and still carry more. An activation energy adds the cost of forming that defect from the lowest state of Zn in the same cell, with the host's atoms taken from or given to the perfect crystal.", "known_errors": "In random cases without a gap, a second search, twice as hard and on another potential, changed the easiest direction's value by 0.03 eV on average (2% of the mean value), and by over 0.1 eV in 4 of 32, and the other direction's by 0.02 eV on average (1% of the mean value), and by over 0.1 eV in 3 of 32. In tests, mostly of metals' grain boundaries, a new search in a cell of about twice the area changed the easiest direction's value by 0.15 eV on average (8% of the mean value), and by over 0.1 eV in 7 of 12, and the other direction's by 0.13 eV on average (6% of the mean value), and by over 0.1 eV in 3 of 11. One ordered boundary or interface at 0 K isn't a real one, which is more disordered and has many routes.", "lab_check": "This sort missed its lab check, of activation energies in metals. Differences between guests in one metal were off by 0.41 eV, or 148% of their measured size. Differences between metals' self-diffusion were off by 0.50 eV, or 54% of their measured size. Most guests' measurements are of the triple product, which includes segregation, and were compared with the route's top over the guest in the perfect crystal. The median of three of our higher-energy boundaries stood for a polycrystal. Each was taken in its easiest direction, though a real polycrystal needs the harder ones too.", "clean_boundary": {"method": "r²SCAN", "crystal": "fcc", "sigma": 27, "disorientation_deg": 31.59, "energy_J_m2": 0.767, "excess_volume_A": 0.1, "work_of_separation_J_m2": 3.08, "roomiest_hole_radius_A": 1.9, "roomiest_hole_radius_in_the_bulk_A": 1.79, "repeat_in_coincidence_cells": 2, "found_by": "A search of 4,129 trials on interatomic potentials, ranked by the learned PET-MAD, varied the grains' slide, the boundary's number of atoms and its repeat, at the crystal's composition. r²SCAN relaxed the lowest candidates, and this is the lowest of those that ended soundly, or the simplest that ties with it. Another form lies within 3% of its energy."}, "doubts": ["Some of these results are doubtful; see the notes after them."], "in_the_perfect_crystal": [{"defect": "Zn on a site", "searched": {"PET-MAD": {"starts": 5, "forms": 1}, "r²SCAN": {"forms": 1}}, "forms": [{"form": "A", "Zn": {"neighbours_A": {"Cu": [2.54, 2.54, 2.54, 2.54, 2.54, 2.54, 2.54, 2.54, 2.54, 2.55, 2.55, 2.55]}, "next_atom_beyond_those_A": 3.58, "Voronoi_volume_A3": 11.6, "from_the_nearest_Cu_site_A": 0.0, "Bader_charge_e": 0.24}, "over_the_lowest_form_eV": {"r²SCAN": 0.0}}], "lowest_form_over_the_lowest_state_of_Zn_here_eV": {"r²SCAN": 0.0, "PBEsol": 0.0, "RPBE": 0.0}}, {"defect": "Zn in place of Cu, with one Cu vacancy", "searched": {"PET-MAD": {"starts": 20, "forms": 8, "paths": 21}, "r²SCAN": {"forms": 8, "paths": 2, "further_tops_looked_at": 9}}, "forms": [{"form": "A", "Zn": {"neighbours_A": {"Cu": [2.5, 2.51, 2.51, 2.51, 2.53, 2.53, 2.56, 2.56, 2.57, 2.57, 2.6]}, "next_atom_beyond_those_A": 3.5, "Voronoi_volume_A3": 12.6, "from_the_nearest_Cu_site_A": 0.07, "Bader_charge_e": 0.24}, "emptiest_Cu_site_before_it_was_emptied": {"neighbours_A": {"Cu": [2.53, 2.53, 2.53, 2.53, 2.53, 2.53, 2.53, 2.53, 2.53, 2.53, 2.53, 2.53]}, "next_atom_beyond_those_A": 3.58, "Voronoi_volume_A3": 11.4}, "nearest_atom_to_that_site_now_A": 2.46, "Zn_to_that_A": 2.46, "over_the_lowest_form_eV": {"r²SCAN": 0.0}}, {"form": "B", "Zn": {"neighbours_A": {"Cu": [2.54, 2.54, 2.54, 2.54, 2.54, 2.54, 2.55, 2.55, 2.55, 2.55, 2.55, 2.55]}, "next_atom_beyond_those_A": 3.58, "Voronoi_volume_A3": 11.7, "from_the_nearest_Cu_site_A": 0.0, "Bader_charge_e": 0.25}, "emptiest_Cu_site_before_it_was_emptied": {"neighbours_A": {"Cu": [2.53, 2.53, 2.53, 2.53, 2.53, 2.53, 2.53, 2.53, 2.53, 2.53, 2.53, 2.53]}, "next_atom_beyond_those_A": 3.58, "Voronoi_volume_A3": 11.4}, "nearest_atom_to_that_site_now_A": 2.49, "Zn_to_that_A": 7.58, "over_the_lowest_form_eV": {"r²SCAN": 0.06}}, {"form": "C", "Zn": {"neighbours_A": {"Cu": [2.53, 2.54, 2.54, 2.54, 2.54, 2.54, 2.55, 2.55, 2.55, 2.55, 2.55, 2.55]}, "next_atom_beyond_those_A": 3.57, "Voronoi_volume_A3": 11.7, "from_the_nearest_Cu_site_A": 0.01, "Bader_charge_e": 0.24}, "emptiest_Cu_site_before_it_was_emptied": {"neighbours_A": {"Cu": [2.53, 2.53, 2.53, 2.53, 2.53, 2.53, 2.53, 2.53, 2.53, 2.53, 2.53, 2.53]}, "next_atom_beyond_those_A": 3.58, "Voronoi_volume_A3": 11.4}, "nearest_atom_to_that_site_now_A": 2.49, "Zn_to_that_A": 4.37, "over_the_lowest_form_eV": {"r²SCAN": 0.07}}], "lowest_form_over_the_lowest_state_of_Zn_here_eV": {"r²SCAN": 1.09, "PBEsol": 1.18, "RPBE": 0.94}, "main_hops": [{"hop": 1, "between_forms": ["A", "A"], "atoms_that_move_A": [["Zn", 2.39]], "Zn_at_the_top": {"neighbours_A": {"Cu": [2.34, 2.35, 2.35, 2.35, 2.73, 2.73, 2.74, 2.74]}, "next_atom_beyond_those_A": 3.32, "Voronoi_volume_A3": 14.5, "Bader_charge_e": 0.32}, "top_over_its_two_ends_eV": {"r²SCAN": [0.59, 0.59]}, "top_over_the_lowest_form_eV": {"r²SCAN": 0.59}}, {"hop": 2, "between_forms": ["A", "C"], "atoms_that_move_A": [["Cu", 2.46]], "Cu_at_the_top": {"neighbours_A": {"Cu": [2.33, 2.34, 2.34, 2.34, 2.72, 2.72, 2.72, 2.72]}, "next_atom_beyond_those_A": 3.27, "Voronoi_volume_A3": 14.4, "Bader_charge_e": 0.08}, "top_over_its_two_ends_eV": {"r²SCAN": [0.81, 0.74]}, "top_over_the_lowest_form_eV": {"r²SCAN": 0.81}}], "lowest_route_in_any_direction": {"hops_in_a_repeat": 7, "repeat_A": 2.53, "highest_hop": 2, "migration_barrier_eV": {"r²SCAN": 0.81, "PBEsol": 0.82, "RPBE": 0.7}}}, {"defect": "Zn as an interstitial, or on a site beside an interstitial Cu atom", "not_calculated": "The learned potential put this defect's forms, and any routes that it found, over 1 eV above another's."}], "at_the_boundary": [{"defect": "Zn on a site", "searched": {"PET-MAD": {"starts": 29, "forms": 13}, "r²SCAN": {"forms": 5}}, "forms": [{"form": "A", "Zn": {"height_A": 2.99, "neighbours_A": {"Cu": [2.54, 2.54, 2.61, 2.61, 2.63, 2.66, 2.66, 2.67, 2.68, 2.68, 2.68, 2.74, 2.86]}, "next_atom_beyond_those_A": 3.64, "Voronoi_volume_A3": 12.8, "from_the_nearest_Cu_site_A": 0.02, "Bader_charge_e": 0.27}, "over_the_lowest_form_eV": {"r²SCAN": 0.0}}, {"form": "B", "Zn": {"height_A": 1.02, "neighbours_A": {"Cu": [2.51, 2.51, 2.52, 2.54, 2.54, 2.54, 2.54, 2.6, 2.65, 2.66, 2.74, 2.75]}, "next_atom_beyond_those_A": 3.35, "Voronoi_volume_A3": 12.3, "from_the_nearest_Cu_site_A": 0.03, "Bader_charge_e": 0.25}, "over_the_lowest_form_eV": {"r²SCAN": 0.05}}, {"form": "C", "Zn": {"height_A": 2.04, "neighbours_A": {"Cu": [2.47, 2.47, 2.51, 2.53, 2.54, 2.54, 2.54, 2.6, 2.6, 2.63, 2.63, 2.89]}, "next_atom_beyond_those_A": 3.38, "Voronoi_volume_A3": 12.0, "from_the_nearest_Cu_site_A": 0.02, "Bader_charge_e": 0.24}, "over_the_lowest_form_eV": {"r²SCAN": 0.07}}], "lowest_form_over_the_lowest_state_of_Zn_here_eV": {"r²SCAN": 0.0, "PBEsol": 0.0, "RPBE": 0.0}}, {"defect": "Zn in place of Cu, with one Cu vacancy", "searched": {"PET-MAD": {"starts": 292, "forms": 264, "paths": 523}, "r²SCAN": {"forms": 29, "paths": 15, "further_tops_looked_at": 18}}, "forms": [{"form": "A", "Zn": {"height_A": 0.99, "neighbours_A": {"Cu": [2.47, 2.47, 2.47, 2.53, 2.53, 2.58, 2.58, 2.72, 2.72, 2.72, 2.73]}, "next_atom_beyond_those_A": 3.48, "Voronoi_volume_A3": 13.1, "from_the_nearest_Cu_site_A": 0.09, "Bader_charge_e": 0.25}, "emptiest_Cu_site_before_it_was_emptied": {"height_A": 0.72, "neighbours_A": {"Cu": [2.41, 2.41, 2.43, 2.43, 2.53, 2.53, 2.53, 2.53, 2.56, 2.56, 2.57, 2.86]}, "next_atom_beyond_those_A": 3.36, "Voronoi_volume_A3": 11.3}, "nearest_atom_to_that_site_now_A": 2.29, "Zn_to_that_A": 2.48, "over_the_lowest_form_eV": {"r²SCAN": 0.0}}, {"form": "B", "Zn": {"height_A": 2.96, "neighbours_A": {"Cu": [2.53, 2.54, 2.63, 2.63, 2.64, 2.65, 2.68, 2.69, 2.7, 2.7, 2.71, 2.72, 2.81]}, "next_atom_beyond_those_A": 3.63, "Voronoi_volume_A3": 13.0, "from_the_nearest_Cu_site_A": 0.06, "Bader_charge_e": 0.28}, "emptiest_Cu_site_before_it_was_emptied": {"height_A": 0.72, "neighbours_A": {"Cu": [2.41, 2.41, 2.43, 2.43, 2.53, 2.53, 2.53, 2.53, 2.56, 2.56, 2.57, 2.86]}, "next_atom_beyond_those_A": 3.36, "Voronoi_volume_A3": 11.3}, "nearest_atom_to_that_site_now_A": 2.28, "Zn_to_that_A": 4.58, "over_the_lowest_form_eV": {"r²SCAN": 0.02}}, {"form": "C", "Zn": {"height_A": 4.23, "neighbours_A": {"Cu": [2.46, 2.47, 2.52, 2.53, 2.53, 2.53, 2.54, 2.54, 2.57, 2.62, 2.62]}, "next_atom_beyond_those_A": 3.41, "Voronoi_volume_A3": 12.5, "from_the_nearest_Cu_site_A": 0.12, "Bader_charge_e": 0.24}, "emptiest_Cu_site_before_it_was_emptied": {"height_A": 3.82, "neighbours_A": {"Cu": [2.41, 2.45, 2.46, 2.46, 2.47, 2.47, 2.47, 2.49, 2.49, 2.53, 2.53]}, "next_atom_beyond_those_A": 3.49, "Voronoi_volume_A3": 11.2}, "nearest_atom_to_that_site_now_A": 2.3, "Zn_to_that_A": 2.33, "over_the_lowest_form_eV": {"r²SCAN": 0.02}}, {"form": "D", "Zn": {"height_A": 0.22, "neighbours_A": {"Cu": [2.46, 2.49, 2.49, 2.5, 2.52, 2.53, 2.54, 2.57, 2.57, 2.59, 2.91]}, "next_atom_beyond_those_A": 3.29, "Voronoi_volume_A3": 12.7, "from_the_nearest_Cu_site_A": 0.09, "Bader_charge_e": 0.24}, "emptiest_Cu_site_before_it_was_emptied": {"height_A": 1.4, "neighbours_A": {"Cu": [2.47, 2.47, 2.47, 2.48, 2.48, 2.48, 2.49, 2.49, 2.51, 2.53, 2.53]}, "next_atom_beyond_those_A": 3.36, "Voronoi_volume_A3": 11.5}, "nearest_atom_to_that_site_now_A": 2.39, "Zn_to_that_A": 2.4, "over_the_lowest_form_eV": {"r²SCAN": 0.06}}, {"form": "E", "Zn": {"height_A": 1.01, "neighbours_A": {"Cu": [2.51, 2.52, 2.52, 2.53, 2.53, 2.53, 2.55, 2.61, 2.65, 2.65, 2.68, 2.72]}, "next_atom_beyond_those_A": 3.33, "Voronoi_volume_A3": 12.2, "from_the_nearest_Cu_site_A": 0.03, "Bader_charge_e": 0.24}, "emptiest_Cu_site_before_it_was_emptied": {"height_A": 1.4, "neighbours_A": {"Cu": [2.47, 2.47, 2.47, 2.48, 2.48, 2.48, 2.49, 2.49, 2.51, 2.53, 2.53]}, "next_atom_beyond_those_A": 3.36, "Voronoi_volume_A3": 11.5}, "nearest_atom_to_that_site_now_A": 2.38, "Zn_to_that_A": 3.56, "over_the_lowest_form_eV": {"r²SCAN": 0.08}}, {"form": "F", "Zn": {"height_A": 1.04, "neighbours_A": {"Cu": [2.5, 2.5, 2.51, 2.53, 2.57, 2.57, 2.61, 2.61, 2.71, 2.72, 2.77]}, "next_atom_beyond_those_A": 3.17, "Voronoi_volume_A3": 13.3, "from_the_nearest_Cu_site_A": 0.15, "Bader_charge_e": 0.25}, "emptiest_Cu_site_before_it_was_emptied": {"height_A": 0.28, "neighbours_A": {"Cu": [2.45, 2.45, 2.49, 2.49, 2.52, 2.52, 2.53, 2.53, 2.53, 2.53, 2.64, 2.86]}, "next_atom_beyond_those_A": 3.22, "Voronoi_volume_A3": 11.5}, "nearest_atom_to_that_site_now_A": 2.36, "Zn_to_that_A": 2.4, "over_the_lowest_form_eV": {"r²SCAN": 0.16}}, {"form": "G", "Zn": {"height_A": 0.3, "neighbours_A": {"Cu": [2.46, 2.47, 2.49, 2.5, 2.53, 2.53, 2.55, 2.55, 2.55, 2.55, 2.72, 2.91, 3.07]}, "next_atom_beyond_those_A": 3.58, "Voronoi_volume_A3": 11.8, "from_the_nearest_Cu_site_A": 0.04, "Bader_charge_e": 0.23}, "emptiest_Cu_site_before_it_was_emptied": {"height_A": 2.29, "neighbours_A": {"Cu": [2.43, 2.43, 2.46, 2.46, 2.48, 2.48, 2.51, 2.51, 2.52, 2.53, 2.53, 2.64]}, "next_atom_beyond_those_A": 3.57, "Voronoi_volume_A3": 11.0}, "nearest_atom_to_that_site_now_A": 2.28, "Zn_to_that_A": 3.67, "over_the_lowest_form_eV": {"r²SCAN": 0.16}}, {"form": "H", "Zn": {"height_A": 1.0, "neighbours_A": {"Cu": [2.46, 2.47, 2.48, 2.53, 2.53, 2.54, 2.65, 2.66, 2.7, 2.81, 2.85]}, "next_atom_beyond_those_A": 3.41, "Voronoi_volume_A3": 13.5, "from_the_nearest_Cu_site_A": 0.07, "Bader_charge_e": 0.27}, "emptiest_Cu_site_before_it_was_emptied": {"height_A": 1.01, "neighbours_A": {"Cu": [2.5, 2.5, 2.51, 2.52, 2.52, 2.53, 2.53, 2.57, 2.64, 2.64, 2.7, 2.7]}, "next_atom_beyond_those_A": 3.38, "Voronoi_volume_A3": 12.0}, "nearest_atom_to_that_site_now_A": 2.39, "Zn_to_that_A": 2.46, "over_the_lowest_form_eV": {"r²SCAN": 0.21}}, {"form": "I", "Zn": {"height_A": 0.36, "neighbours_A": {"Cu": [2.46, 2.48, 2.48, 2.48, 2.5, 2.52, 2.57, 2.6, 2.65, 2.7, 2.76]}, "next_atom_beyond_those_A": 3.35, "Voronoi_volume_A3": 13.0, "from_the_nearest_Cu_site_A": 0.14, "Bader_charge_e": 0.24}, "emptiest_Cu_site_before_it_was_emptied": {"height_A": 1.01, "neighbours_A": {"Cu": [2.5, 2.5, 2.51, 2.52, 2.52, 2.53, 2.53, 2.57, 2.64, 2.64, 2.7, 2.7]}, "next_atom_beyond_those_A": 3.38, "Voronoi_volume_A3": 12.0}, "nearest_atom_to_that_site_now_A": 2.4, "Zn_to_that_A": 2.4, "over_the_lowest_form_eV": {"r²SCAN": 0.26}}], "lowest_form_over_the_lowest_state_of_Zn_here_eV": {"r²SCAN": 0.88, "PBEsol": 0.96, "RPBE": 0.76}, "main_hops": [{"hop": 1, "between_forms": ["H", "H"], "atoms_that_move_A": [["Zn", 2.38]], "Zn_at_the_top": {"height_A": 0.82, "neighbours_A": {"Cu": [2.35, 2.35, 2.53, 2.56, 2.56, 2.57, 2.58, 2.6]}, "next_atom_beyond_those_A": 3.32, "Voronoi_volume_A3": 14.8, "Bader_charge_e": 0.29}, "top_over_its_two_ends_eV": {"r²SCAN": [0.24, 0.24]}, "top_over_the_lowest_form_eV": {"r²SCAN": 0.45}}, {"hop": 2, "between_forms": ["H", "E"], "atoms_that_move_A": [["Cu", 2.36]], "Cu_at_the_top": {"height_A": 0.29, "neighbours_A": {"Cu": [2.42, 2.42, 2.43, 2.44, 2.62, 2.66, 2.69, 2.77], "Zn": [2.8]}, "next_atom_beyond_those_A": 3.08, "Voronoi_volume_A3": 14.6, "Bader_charge_e": 0.07}, "top_over_its_two_ends_eV": {"r²SCAN": [0.32, 0.45]}, "top_over_the_lowest_form_eV": {"r²SCAN": 0.53}}, {"hop": 3, "between_forms": ["I", "F"], "atoms_that_move_A": [["Zn", 2.27]], "Zn_at_the_top": {"height_A": 0.82, "neighbours_A": {"Cu": [2.37, 2.41, 2.43, 2.44, 2.52, 2.73, 2.91, 2.93]}, "next_atom_beyond_those_A": 3.05, "Voronoi_volume_A3": 14.9, "Bader_charge_e": 0.3}, "top_over_its_two_ends_eV": {"r²SCAN": [0.3, 0.41]}, "top_over_the_lowest_form_eV": {"r²SCAN": 0.57}}, {"hop": 4, "between_forms": ["one that isn't listed", "one that isn't listed"], "atoms_that_move_A": [["Cu", 2.44]], "Cu_at_the_top": {"height_A": 0.16, "neighbours_A": {"Cu": [2.32, 2.37, 2.4, 2.46, 2.57, 2.69, 2.82, 2.85], "Zn": [2.39]}, "next_atom_beyond_those_A": 3.21, "Voronoi_volume_A3": 13.8, "Bader_charge_e": 0.03}, "top_over_the_lowest_form_eV": {"r²SCAN": 0.69}}, {"hop": 5, "between_forms": ["E", "F"], "atoms_that_move_A": [["Cu", 2.36]], "Cu_at_the_top": {"height_A": 0.58, "neighbours_A": {"Cu": [2.34, 2.35, 2.35, 2.37, 2.58, 2.65, 2.75], "Zn": [2.66]}, "next_atom_beyond_those_A": 3.15, "Voronoi_volume_A3": 13.9, "Bader_charge_e": 0.05}, "top_over_its_two_ends_eV": {"r²SCAN": [0.61, 0.54]}, "top_over_the_lowest_form_eV": {"r²SCAN": 0.69}}, {"hop": 6, "between_forms": ["one that isn't listed", "one that isn't listed"], "atoms_that_move_A": [["Cu", 2.47]], "Cu_at_the_top": {"height_A": 0.8, "neighbours_A": {"Cu": [2.34, 2.35, 2.49, 2.52, 2.57, 2.59, 2.6], "Zn": [2.5]}, "next_atom_beyond_those_A": 3.18, "Voronoi_volume_A3": 14.5, "Bader_charge_e": 0.04}, "top_over_the_lowest_form_eV": {"r²SCAN": 0.7}}, {"hop": 7, "between_forms": ["D", "G"], "atoms_that_move_A": [["Cu", 2.31]], "Cu_at_the_top": {"height_A": 1.8, "neighbours_A": {"Cu": [2.33, 2.34, 2.36, 2.37, 2.52, 2.57], "Zn": [2.75]}, "next_atom_beyond_those_A": 2.98, "Voronoi_volume_A3": 13.9, "Bader_charge_e": 0.07}, "top_over_its_two_ends_eV": {"r²SCAN": [0.65, 0.56]}, "top_over_the_lowest_form_eV": {"r²SCAN": 0.71}}], "lowest_route_along_[1-10]": {"hops_in_a_repeat": 5, "repeat_A": {"[1-10]": 2.53, "[55-2]": 0.0}, "highest_hop": 2, "migration_barrier_eV": {"r²SCAN": 0.53, "PBEsol": 0.56, "RPBE": 0.44}}, "lowest_route_along_[55-2]": {"hops_in_a_repeat": 24, "repeat_A": {"[1-10]": 0.0, "[55-2]": 13.14}, "highest_hop": 7, "migration_barrier_eV": {"r²SCAN": 0.71, "PBEsol": 0.75, "RPBE": 0.62}}}, {"defect": "Zn as an interstitial, or on a site beside an interstitial Cu atom", "searched": {"PET-MAD": {"starts": 194, "forms": 59, "paths": 1199}, "r²SCAN": {"forms": 21, "paths": 10, "further_tops_looked_at": 7}}, "forms": [{"form": "A", "Zn": {"height_A": 1.19, "neighbours_A": {"Cu": [2.47, 2.48, 2.52, 2.52, 2.53, 2.53, 2.56, 2.61, 2.74, 2.77]}, "next_atom_beyond_those_A": 3.05, "Voronoi_volume_A3": 13.4, "from_the_nearest_Cu_site_A": 0.31, "Bader_charge_e": 0.29}, "Cu_atom_farthest_off_a_site": {"height_A": 0.17, "neighbours_A": {"Cu": [2.23, 2.24, 2.27, 2.33, 2.35, 2.37, 2.4, 2.61, 2.62]}, "next_atom_beyond_those_A": 2.98, "Voronoi_volume_A3": 10.6, "from_the_nearest_Cu_site_A": 1.4}, "Zn_to_that_A": 3.9, "host_atoms_well_off_their_sites": 4, "over_the_lowest_form_eV": {"r²SCAN": 0.0}}, {"form": "B", "Zn": {"height_A": 1.24, "neighbours_A": {"Cu": [2.48, 2.49, 2.56, 2.56, 2.56, 2.57, 2.58, 2.6, 2.63, 2.7, 2.72]}, "next_atom_beyond_those_A": 3.35, "Voronoi_volume_A3": 12.9, "from_the_nearest_Cu_site_A": 0.35, "Bader_charge_e": 0.25}, "Cu_atom_farthest_off_a_site": {"height_A": 0.16, "neighbours_A": {"Cu": [2.24, 2.24, 2.27, 2.33, 2.35, 2.36, 2.38, 2.6, 2.63]}, "next_atom_beyond_those_A": 3.06, "Voronoi_volume_A3": 10.6, "from_the_nearest_Cu_site_A": 1.4}, "Zn_to_that_A": 4.09, "host_atoms_well_off_their_sites": 4, "over_the_lowest_form_eV": {"r²SCAN": 0.01}}, {"form": "C", "Zn": {"height_A": 1.39, "neighbours_A": {"Cu": [2.39, 2.48, 2.51, 2.53, 2.57, 2.59, 2.6, 2.61, 2.62, 2.69, 2.88, 2.9]}, "next_atom_beyond_those_A": 3.51, "Voronoi_volume_A3": 12.8, "from_the_nearest_Cu_site_A": 0.24, "Bader_charge_e": 0.29}, "Cu_atom_farthest_off_a_site": {"height_A": 0.17, "neighbours_A": {"Cu": [2.23, 2.24, 2.3, 2.32, 2.33, 2.43, 2.62, 2.63, 2.89], "Zn": [2.39]}, "next_atom_beyond_those_A": 3.34, "Voronoi_volume_A3": 10.7, "from_the_nearest_Cu_site_A": 1.41}, "Zn_to_that_A": 2.39, "host_atoms_well_off_their_sites": 3, "over_the_lowest_form_eV": {"r²SCAN": 0.06}}, {"form": "D", "Zn": {"height_A": 1.13, "neighbours_A": {"Cu": [2.42, 2.43, 2.46, 2.46, 2.57, 2.58, 2.58, 2.59, 2.64, 2.7, 2.77, 2.99]}, "next_atom_beyond_those_A": 3.42, "Voronoi_volume_A3": 12.5, "from_the_nearest_Cu_site_A": 0.4, "Bader_charge_e": 0.25}, "Cu_atom_farthest_off_a_site": {"height_A": 0.15, "neighbours_A": {"Cu": [2.23, 2.25, 2.27, 2.34, 2.35, 2.37, 2.4, 2.61, 2.64]}, "next_atom_beyond_those_A": 2.99, "Voronoi_volume_A3": 10.6, "from_the_nearest_Cu_site_A": 1.39}, "Zn_to_that_A": 2.99, "host_atoms_well_off_their_sites": 4, "over_the_lowest_form_eV": {"r²SCAN": 0.08}}, {"form": "E", "Zn": {"height_A": 0.16, "neighbours_A": {"Cu": [2.24, 2.27, 2.27, 2.36, 2.36, 2.39, 2.39, 2.61, 2.62]}, "next_atom_beyond_those_A": 3.1, "Voronoi_volume_A3": 10.8, "from_the_nearest_Cu_site_A": 1.4, "Bader_charge_e": 0.14}, "host_atoms_well_off_their_sites": 3, "over_the_lowest_form_eV": {"r²SCAN": 0.16}}], "lowest_form_over_the_lowest_state_of_Zn_here_eV": {"r²SCAN": 1.41, "PBEsol": 1.51, "RPBE": 1.24}, "main_hops": [{"hop": 1, "between_forms": ["C", "B"], "atoms_that_move_A": [["Cu", 2.25]], "Cu_at_the_top": {"height_A": 0.39, "neighbours_A": {"Cu": [2.18, 2.24, 2.33, 2.43, 2.44, 2.64, 2.65]}, "next_atom_beyond_those_A": 2.86, "Voronoi_volume_A3": 12.0, "Bader_charge_e": 0.01}, "top_over_its_two_ends_eV": {"r²SCAN": [0.3, 0.34]}, "top_over_the_lowest_form_eV": {"r²SCAN": 0.36}}, {"hop": 2, "between_forms": ["C", "C"], "atoms_that_move_A": [["Cu", 2.91]], "Cu_at_the_top": {"height_A": 0.44, "neighbours_A": {"Cu": [2.18, 2.23, 2.43, 2.43, 2.6, 2.6, 2.84, 2.85, 2.85, 2.86], "Zn": [2.36]}, "next_atom_beyond_those_A": 3.19, "Voronoi_volume_A3": 11.9, "Bader_charge_e": -0.02}, "top_over_its_two_ends_eV": {"r²SCAN": [0.37, 0.37]}, "top_over_the_lowest_form_eV": {"r²SCAN": 0.42}}, {"hop": 3, "between_forms": ["B", "E"], "atoms_that_move_A": [["Cu", 2.35], ["Cu", 2.11], ["Zn", 2.08]], "Zn_at_the_top": {"height_A": 0.23, "neighbours_A": {"Cu": [2.25, 2.3, 2.33, 2.36, 2.4, 2.49, 2.54, 2.66, 2.84]}, "next_atom_beyond_those_A": 3.01, "Voronoi_volume_A3": 11.9, "Bader_charge_e": 0.21}, "top_over_its_two_ends_eV": {"r²SCAN": [0.42, 0.27]}, "top_over_the_lowest_form_eV": {"r²SCAN": 0.43}}, {"hop": 4, "between_forms": ["one that isn't listed", "one that isn't listed"], "atoms_that_move_A": [["Zn", 2.42], ["Cu", 1.94], ["Cu", 1.88], ["Cu", 1.36], ["Cu", 0.91]], "Zn_at_the_top": {"height_A": 2.02, "neighbours_A": {"Cu": [2.2, 2.24, 2.31, 2.31, 2.39, 2.5, 2.57, 2.69]}, "next_atom_beyond_those_A": 2.86, "Voronoi_volume_A3": 11.3, "Bader_charge_e": 0.16}, "top_over_the_lowest_form_eV": {"r²SCAN": 0.81}}, {"hop": 5, "between_forms": ["one that isn't listed", "one that isn't listed"], "atoms_that_move_A": [["Cu", 2.49], ["Cu", 1.84], ["Cu", 1.78]], "Cu_at_the_top": {"height_A": 1.38, "neighbours_A": {"Cu": [2.15, 2.3, 2.3, 2.32, 2.33, 2.54, 2.55, 2.58], "Zn": [2.63]}, "next_atom_beyond_those_A": 2.95, "Voronoi_volume_A3": 10.9, "Bader_charge_e": -0.07}, "top_over_the_lowest_form_eV": {"r²SCAN": 0.82}}, {"hop": 6, "between_forms": ["D", "E"], "atoms_that_move_A": [["Cu", 2.6], ["Cu", 1.82], ["Zn", 1.76]], "Zn_at_the_top": {"height_A": 0.58, "neighbours_A": {"Cu": [2.34, 2.38, 2.41, 2.42, 2.49, 2.5, 2.5, 2.56, 2.64, 2.64, 2.78, 2.84]}, "next_atom_beyond_those_A": 3.29, "Voronoi_volume_A3": 11.4, "Bader_charge_e": 0.22}, "top_over_its_two_ends_eV": {"r²SCAN": [0.83, 0.75]}, "top_over_the_lowest_form_eV": {"r²SCAN": 0.91}}], "lowest_route_along_[1-10]": {"hops_in_a_repeat": 5, "repeat_A": {"[1-10]": 2.53, "[55-2]": 0.0}, "highest_hop": 3, "migration_barrier_eV": {"r²SCAN": 0.43, "PBEsol": 0.45, "RPBE": 0.39}}, "lowest_route_along_[55-2]": {"hops_in_a_repeat": 16, "repeat_A": {"[1-10]": 0.0, "[55-2]": 13.14}, "highest_hop": 6, "migration_barrier_eV": {"r²SCAN": 0.91, "PBEsol": 0.91, "RPBE": 0.81}}}], "result": {"in the perfect crystal": {"carried_in_r²SCAN_by": "Zn in place of Cu, with one Cu vacancy", "activation_energy_eV": {"r²SCAN": 1.91, "PBEsol": 2.01, "RPBE": 1.64}}, "along [1-10]": {"carried_in_r²SCAN_by": "Zn in place of Cu, with one Cu vacancy", "activation_energy_eV": {"r²SCAN": 1.41, "PBEsol": 1.52, "RPBE": 1.2}}, "along [55-2]": {"carried_in_r²SCAN_by": "Zn in place of Cu, with one Cu vacancy", "activation_energy_eV": {"r²SCAN": 1.59, "PBEsol": 1.72, "RPBE": 1.37}}, "segregation_energy_eV_negative_if_bound": {"r²SCAN": -0.1, "PBEsol": -0.1, "RPBE": -0.09}, "easiest_top_over_the_lowest_state_in_the_perfect_crystal_eV": {"r²SCAN": 1.31, "PBEsol": 1.42, "RPBE": 1.11}, "easiest_direction_less_the_perfect_crystal_eV": {"r²SCAN": -0.5, "PBEsol": -0.49, "RPBE": -0.44}, "agreement": "The methods agree on the sign. In r²SCAN, PBEsol and RPBE the activation energy is lower along the boundary. They span 0.06 eV, or 12% of the largest.", "with_the_segregation_energy_counted": {"about": "That difference plus the segregation energy is the change in the activation energy of the flux of Zn, while it's dilute and in equilibrium with the perfect crystal. A strongly bound one soon fills its sites, and then gains less.", "easiest_direction_less_the_perfect_crystal_eV": {"r²SCAN": -0.6, "PBEsol": -0.59, "RPBE": -0.53}, "agreement": "The methods agree on the sign. In r²SCAN, PBEsol and RPBE that flux has a lower activation energy along the boundary. They span 0.07 eV, or 12% of the largest."}, "log10_rates": {"about": "The common logarithm of (kT/h) exp(−E/kT), per second, with that activation energy as E. The prefactor is assumed, and entropies and correlation are left out, so it may be off by a few powers of ten.", "at_100_C": {"easiest direction": {"r²SCAN": -6.2, "PBEsol": -7.6, "RPBE": -3.3, "spread": 4.3}, "perfect crystal": {"r²SCAN": -12.9, "PBEsol": -14.3, "RPBE": -9.3, "spread": 5.0}}, "at_400_C": {"easiest direction": {"r²SCAN": 2.6, "PBEsol": 1.8, "RPBE": 4.2, "spread": 2.4}, "perfect crystal": {"r²SCAN": -1.2, "PBEsol": -1.9, "RPBE": 0.9, "spread": 2.8}}}}, "structures": {"of": "Zn in place of Cu, with one Cu vacancy, at the boundary, relaxed in r²SCAN", "cell_A": [[7.5851, 0.0, 0.0], [0.0, 13.1378, 0.0], [0.0, 0.0, 24.9664]], "boundary_at_z_A": 12.48, "symbols": "Cu Cu Cu Cu Cu Cu Cu Cu Cu Cu Cu Cu Cu Cu Cu Cu Cu Cu Cu Cu Cu Cu Cu Cu Cu Cu Cu Cu Cu Cu Cu Cu Cu Cu Cu Cu Cu Cu Cu Cu Cu Cu Cu Cu Cu Cu Cu Cu Cu Cu Cu Cu Cu Cu Cu Cu Cu Cu Cu Cu Cu Cu Cu Cu Cu Cu Cu Cu Cu Cu Cu Cu Cu Cu Cu Cu Cu Cu Cu Cu Cu Cu Cu Cu Cu Cu Cu Cu Cu Cu Cu Cu Cu Cu Cu Cu Cu Cu Cu Cu Cu Cu Cu Cu Cu Cu Cu Cu Cu Cu Cu Cu Cu Cu Cu Cu Cu Cu Cu Cu Cu Cu Cu Cu Cu Cu Cu Cu Cu Cu Cu Cu Cu Cu Cu Cu Cu Cu Cu Cu Cu Cu Cu Cu Cu Cu Cu Cu Cu Cu Cu Cu Cu Cu Cu Cu Cu Cu Cu Cu Cu Cu Cu Cu Cu Cu Cu Cu Cu Cu Cu Cu Cu Cu Cu Cu Cu Cu Cu Cu Cu Cu Cu Cu Cu Cu Cu Cu Cu Cu Cu Cu Cu Cu Cu Cu Cu Cu Cu Cu Cu Cu Cu Cu Cu Cu Cu Cu Cu Cu Cu Cu Cu Cu Zn", "lowest_form_A": [[0.0, 7.56, 0.28], [1.26, 2.94, 0.72], [0.0, 10.71, 0.96], [1.26, 5.5, 1.0], [1.26, 12.79, 1.4], [1.26, 6.22, 23.57], [1.26, 12.07, 23.96], [0.0, 4.14, 24.01], [1.26, 9.51, 24.25], [0.0, 0.99, 24.68], [2.53, 7.56, 0.28], [3.79, 2.94, 0.72], [2.53, 10.71, 0.96], [3.79, 5.5, 1.0], [3.79, 12.79, 1.4], [3.79, 6.22, 23.57], [3.79, 12.07, 23.96], [2.53, 4.14, 24.01], [3.79, 9.51, 24.25], [2.53, 0.99, 24.68], [5.06, 7.56, 0.28], [6.32, 2.94, 0.72], [5.06, 10.71, 0.96], [6.32, 5.5, 1.0], [6.32, 12.79, 1.4], [6.32, 6.22, 23.57], [6.32, 12.07, 23.96], [5.06, 4.14, 24.01], [6.32, 9.51, 24.25], [5.06, 0.99, 24.68], [1.26, 8.71, 2.04], [0.0, 1.58, 2.29], [-0.0, 4.08, 2.64], [-0.0, 6.67, 3.02], [1.26, 10.96, 3.09], [1.27, 0.11, 3.81], [-0.0, 9.13, 4.18], [1.26, 2.52, 4.23], [1.26, 4.96, 4.61], [-0.0, 11.6, 5.16], [1.26, 7.32, 5.25], [-0.0, 0.87, 5.81], [1.26, 9.83, 6.27], [-0.01, 3.26, 6.23], [-0.01, 5.65, 6.67], [1.26, 12.33, 7.25], [-0.01, 8.06, 7.35], [1.25, 1.55, 7.86], [1.25, 4.0, 8.24], [-0.01, 10.53, 8.36], [1.25, 6.4, 8.69], [1.25, 8.69, 9.44], [-0.01, 12.97, 9.48], [-0.01, 2.45, 9.81], [0.02, 4.9, 10.22], [1.25, 10.92, 10.51], [1.25, 6.85, 11.12], [-0.02, 8.91, 11.58], [-0.01, 12.17, 12.22], [0.01, 5.42, 12.73], [1.25, 10.19, 13.19], [0.02, 2.62, 13.42], [1.25, 7.54, 13.52], [1.25, 0.47, 13.87], [1.25, 4.56, 14.64], [-0.02, 11.6, 14.72], [-0.01, 9.07, 15.09], [-0.01, 6.53, 15.58], [1.25, 2.24, 15.57], [1.25, 13.06, 16.27], [-0.02, 4.03, 16.73], [1.25, 10.65, 16.68], [1.26, 8.22, 17.1], [-0.02, 1.54, 17.64], [1.26, 5.85, 17.75], [-0.01, 12.27, 18.27], [1.26, 3.28, 18.77], [-0.01, 9.89, 18.71], [-0.0, 7.51, 19.16], [1.25, 0.78, 19.72], [-0.0, 5.07, 19.8], [1.26, 11.56, 20.35], [1.26, 9.13, 20.72], [-0.0, 2.57, 20.82], [1.27, 6.71, 21.15], [1.26, 4.41, 21.88], [-0.0, 0.12, 21.96], [-0.0, 10.66, 22.33], [0.0, 8.17, 22.67], [1.26, 2.15, 22.94], [3.79, 8.71, 2.04], [2.53, 1.58, 2.29], [2.53, 4.08, 2.64], [2.52, 6.67, 3.02], [3.79, 10.96, 3.09], [3.79, 0.11, 3.81], [2.52, 9.13, 4.18], [3.79, 2.52, 4.23], [3.79, 4.96, 4.61], [2.53, 11.6, 5.16], [3.78, 7.32, 5.26], [2.52, 0.87, 5.81], [3.79, 9.83, 6.27], [2.52, 3.26, 6.23], [2.52, 5.65, 6.67], [3.79, 12.32, 7.25], [2.51, 8.06, 7.35], [3.79, 1.55, 7.86], [3.77, 4.0, 8.24], [2.52, 10.53, 8.36], [3.76, 6.4, 8.68], [3.78, 8.69, 9.44], [2.52, 12.97, 9.48], [2.51, 2.44, 9.8], [2.47, 4.9, 10.22], [3.78, 10.93, 10.51], [3.76, 6.83, 11.11], [3.78, 1.06, 11.45], [2.51, 8.91, 11.58], [3.77, 3.56, 11.68], [2.51, 12.17, 12.22], [2.5, 5.42, 12.74], [3.78, 10.19, 13.19], [2.48, 2.63, 13.43], [3.78, 7.55, 13.52], [3.77, 0.46, 13.85], [3.77, 4.53, 14.61], [2.51, 11.6, 14.73], [2.52, 9.07, 15.09], [2.52, 6.53, 15.57], [3.77, 2.23, 15.57], [3.77, 13.06, 16.27], [2.52, 4.02, 16.73], [3.78, 10.65, 16.68], [3.79, 8.22, 17.1], [2.51, 1.54, 17.64], [3.79, 5.85, 17.75], [2.52, 12.27, 18.27], [3.79, 3.28, 18.77], [2.52, 9.89, 18.71], [2.53, 7.51, 19.16], [3.78, 0.78, 19.72], [2.53, 5.07, 19.8], [3.79, 11.56, 20.35], [3.79, 9.13, 20.72], [2.52, 2.57, 20.82], [3.8, 6.71, 21.15], [3.79, 4.41, 21.88], [2.52, 0.12, 21.96], [2.53, 10.66, 22.33], [2.53, 8.17, 22.67], [3.79, 2.16, 22.94], [6.32, 8.71, 2.04], [5.06, 1.58, 2.29], [5.06, 4.08, 2.63], [5.05, 6.67, 3.01], [6.32, 10.96, 3.08], [6.32, 0.11, 3.81], [5.05, 9.13, 4.18], [6.32, 2.52, 4.23], [6.32, 4.96, 4.61], [5.06, 11.59, 5.16], [6.31, 7.32, 5.26], [5.05, 0.87, 5.81], [6.31, 9.83, 6.27], [5.05, 3.26, 6.24], [5.05, 5.65, 6.68], [6.31, 12.32, 7.25], [5.04, 8.06, 7.35], [6.31, 1.55, 7.86], [6.32, 4.0, 8.24], [5.05, 10.53, 8.36], [6.32, 6.4, 8.68], [6.31, 8.69, 9.44], [5.05, 12.97, 9.49], [5.04, 2.43, 9.8], [5.04, 4.94, 10.17], [6.31, 10.93, 10.51], [6.32, 6.83, 11.11], [6.31, 1.06, 11.45], [5.04, 8.89, 11.58], [6.3, 3.56, 11.68], [5.04, 12.17, 12.22], [5.04, 5.47, 12.75], [6.3, 10.19, 13.18], [5.04, 2.57, 13.47], [6.31, 7.55, 13.52], [6.32, 0.46, 13.85], [6.31, 4.53, 14.61], [5.04, 11.61, 14.72], [5.04, 9.07, 15.09], [5.05, 6.53, 15.56], [6.31, 2.23, 15.57], [6.3, 13.06, 16.27], [5.04, 4.03, 16.71], [6.31, 10.65, 16.68], [6.31, 8.22, 17.1], [5.04, 1.54, 17.63], [6.31, 5.85, 17.75], [5.04, 12.27, 18.27], [6.31, 3.28, 18.77], [5.05, 9.89, 18.71], [5.05, 7.51, 19.16], [6.31, 0.78, 19.72], [5.06, 5.07, 19.81], [6.32, 11.56, 20.35], [6.32, 9.13, 20.72], [5.05, 2.57, 20.82], [6.32, 6.71, 21.15], [6.32, 4.41, 21.88], [5.05, 0.12, 21.96], [5.06, 10.66, 22.33], [5.06, 8.17, 22.67], [6.32, 2.16, 22.94], [1.25, 1.16, 11.5]], "top_of_the_easiest_route_A": [[0.0, 7.56, 0.28], [1.26, 2.94, 0.72], [0.0, 10.71, 0.96], [1.26, 5.5, 1.0], [1.26, 12.79, 1.4], [1.26, 6.22, 23.57], [1.26, 12.07, 23.96], [0.0, 4.14, 24.01], [1.26, 9.51, 24.25], [0.0, 0.99, 24.68], [2.53, 7.56, 0.28], [3.79, 2.94, 0.72], [2.53, 10.71, 0.96], [3.79, 5.5, 1.0], [3.79, 12.79, 1.4], [3.79, 6.22, 23.57], [3.79, 12.07, 23.96], [2.53, 4.14, 24.01], [3.79, 9.51, 24.25], [2.53, 0.99, 24.68], [5.06, 7.56, 0.28], [6.32, 2.94, 0.72], [5.06, 10.71, 0.96], [6.32, 5.5, 1.0], [6.32, 12.79, 1.4], [6.32, 6.22, 23.57], [6.32, 12.07, 23.96], [5.06, 4.14, 24.01], [6.32, 9.51, 24.25], [5.06, 0.99, 24.68], [1.26, 8.7, 2.04], [0.0, 1.58, 2.28], [-0.0, 4.08, 2.64], [-0.0, 6.67, 3.02], [1.26, 10.94, 3.08], [1.26, 0.1, 3.81], [-0.0, 9.11, 4.18], [1.26, 2.52, 4.23], [1.26, 4.95, 4.61], [-0.0, 11.58, 5.15], [1.25, 7.31, 5.26], [-0.01, 0.85, 5.8], [1.25, 9.81, 6.26], [-0.01, 3.24, 6.24], [-0.01, 5.63, 6.68], [1.25, 12.3, 7.22], [-0.02, 8.04, 7.36], [1.25, 1.52, 7.85], [1.25, 3.98, 8.24], [-0.01, 10.51, 8.35], [1.25, 6.39, 8.69], [1.25, 8.67, 9.45], [-0.02, 12.94, 9.46], [-0.02, 2.38, 9.8], [-0.02, 4.91, 10.18], [1.24, 10.92, 10.52], [1.25, 6.82, 11.13], [-0.02, 8.89, 11.6], [1.24, 3.49, 11.68], [-0.02, 12.2, 12.25], [-0.02, 5.42, 12.76], [1.23, 10.19, 13.2], [-0.02, 2.7, 13.58], [1.25, 7.54, 13.54], [1.36, 0.57, 13.85], [1.23, 4.68, 14.74], [-0.02, 11.7, 14.69], [-0.02, 9.12, 15.1], [-0.01, 6.64, 15.63], [1.24, 2.29, 15.65], [1.24, 13.1, 16.26], [-0.01, 4.06, 16.81], [1.25, 10.7, 16.66], [1.26, 8.3, 17.13], [-0.02, 1.55, 17.68], [1.26, 5.9, 17.76], [-0.02, 12.3, 18.27], [1.26, 3.28, 18.81], [-0.01, 9.93, 18.71], [-0.0, 7.54, 19.17], [1.26, 0.79, 19.74], [0.0, 5.09, 19.8], [1.26, 11.58, 20.35], [1.26, 9.15, 20.72], [-0.0, 2.57, 20.84], [1.27, 6.73, 21.15], [1.26, 4.42, 21.87], [-0.01, 0.12, 21.97], [-0.0, 10.68, 22.32], [0.0, 8.17, 22.68], [1.26, 2.16, 22.96], [3.79, 8.7, 2.04], [2.53, 1.58, 2.29], [2.53, 4.08, 2.64], [2.52, 6.66, 3.02], [3.79, 10.94, 3.08], [3.8, 0.1, 3.81], [2.52, 9.11, 4.18], [3.79, 2.52, 4.23], [3.79, 4.95, 4.61], [2.52, 11.58, 5.15], [3.78, 7.31, 5.26], [2.52, 0.85, 5.8], [3.78, 9.82, 6.26], [2.52, 3.24, 6.23], [2.52, 5.63, 6.68], [3.79, 12.29, 7.23], [2.51, 8.05, 7.36], [3.78, 1.51, 7.84], [3.78, 3.97, 8.23], [2.51, 10.5, 8.35], [3.77, 6.38, 8.69], [3.78, 8.66, 9.45], [2.52, 12.92, 9.42], [2.53, 2.38, 9.77], [2.52, 4.89, 10.2], [3.78, 10.91, 10.5], [3.78, 6.83, 11.13], [2.51, 8.9, 11.6], [3.77, 3.37, 11.68], [2.52, 12.12, 12.22], [2.52, 5.41, 12.76], [3.77, 10.18, 13.2], [2.48, 2.85, 13.63], [3.78, 7.53, 13.54], [3.8, 0.99, 12.77], [3.78, 4.69, 14.74], [2.51, 11.66, 14.69], [2.51, 9.12, 15.1], [2.51, 6.63, 15.63], [3.78, 2.25, 15.58], [3.77, 13.1, 16.21], [2.52, 4.05, 16.79], [3.78, 10.71, 16.66], [3.78, 8.3, 17.13], [2.52, 1.56, 17.65], [3.79, 5.9, 17.76], [2.52, 12.3, 18.26], [3.78, 3.29, 18.81], [2.52, 9.94, 18.71], [2.53, 7.54, 19.18], [3.78, 0.79, 19.74], [2.53, 5.1, 19.8], [3.78, 11.58, 20.35], [3.79, 9.15, 20.73], [2.52, 2.57, 20.84], [3.8, 6.72, 21.15], [3.79, 4.42, 21.88], [2.52, 0.12, 21.98], [2.53, 10.67, 22.33], [2.53, 8.17, 22.68], [3.79, 2.16, 22.96], [6.32, 8.7, 2.04], [5.06, 1.58, 2.29], [5.06, 4.08, 2.64], [5.05, 6.66, 3.02], [6.32, 10.94, 3.08], [6.32, 0.1, 3.81], [5.05, 9.11, 4.18], [6.32, 2.52, 4.23], [6.32, 4.95, 4.61], [5.06, 11.58, 5.15], [6.31, 7.31, 5.26], [5.05, 0.85, 5.8], [6.31, 9.81, 6.26], [5.05, 3.24, 6.23], [5.04, 5.63, 6.68], [6.32, 12.3, 7.23], [5.04, 8.05, 7.36], [6.3, 1.52, 7.85], [6.3, 3.97, 8.24], [5.04, 10.5, 8.35], [6.29, 6.39, 8.69], [6.3, 8.67, 9.45], [5.04, 12.92, 9.44], [5.02, 2.37, 9.79], [5.02, 4.89, 10.2], [6.32, 10.92, 10.52], [6.3, 6.82, 11.13], [6.21, 1.0, 11.41], [5.04, 8.9, 11.6], [6.3, 3.47, 11.67], [5.04, 12.13, 12.21], [5.04, 5.41, 12.76], [6.31, 10.19, 13.2], [5.08, 2.85, 13.63], [6.31, 7.54, 13.54], [6.2, 0.57, 13.83], [6.32, 4.68, 14.74], [5.02, 11.68, 14.68], [5.04, 9.12, 15.1], [5.05, 6.64, 15.63], [6.31, 2.29, 15.64], [6.29, 13.1, 16.25], [5.04, 4.05, 16.79], [6.3, 10.71, 16.66], [6.31, 8.3, 17.13], [5.03, 1.56, 17.65], [6.31, 5.9, 17.76], [5.04, 12.3, 18.26], [6.31, 3.28, 18.81], [5.05, 9.94, 18.71], [5.05, 7.55, 19.18], [6.3, 0.79, 19.74], [5.06, 5.1, 19.8], [6.31, 11.58, 20.35], [6.32, 9.15, 20.73], [5.05, 2.57, 20.84], [6.33, 6.72, 21.15], [6.32, 4.42, 21.88], [5.05, 0.12, 21.98], [5.05, 10.67, 22.33], [5.06, 8.17, 22.67], [6.32, 2.16, 22.96], [1.34, 1.0, 11.42]]}, "notes_on_the_results": {"doubts": ["For Zn as an interstitial, or on a site beside an interstitial Cu atom, at the boundary: its highest hop along [1-10] moves 3 atoms at once, by 6.5 Å in all, in a cell only 7.6 Å wide, so its barrier may depend on that width.", "For Zn as an interstitial, or on a site beside an interstitial Cu atom, at the boundary: its highest hop along [55-2] moves 3 atoms at once, by 6.2 Å in all, in a cell only 7.6 Å wide, so its barrier may depend on that width."]}, "run_times": ["search for forms and paths on the learned potential PET-MAD, 22 runs (107 to 217 atoms): 2 to 6,350 s each on 8 vCPUs (AMD EPYC, AMD EPYC 9755, Intel Xeon).", "search for forms and paths on the learned potential PET-MAD, 3 runs (215 to 217 atoms): 87 to 20,060 s each on 16 vCPUs (AMD EPYC 9755).", "force constants on the learned potential PET-MAD, from which DFT's optimiser starts, 31 runs (215 to 217 atoms): 82 to 711 s each on 8 vCPUs (AMD EPYC 9755).", "r²SCAN relaxations of forms, paths and saddles in the DFT code, 35 runs (215 to 217 atoms): 11 to 308 s each on one H100.", "r²SCAN single point, with a search for lower electronic states, in the DFT code, 30 runs (215 to 217 atoms): 57 to 99 s each on one H100.", "PBEsol stresses of the perfect crystal, for its lattice, in the DFT code (1 atoms): 4 s on 16 vCPUs (AMD EPYC).", "PBEsol single point, with a search for lower electronic states, in the DFT code, 12 runs (215 to 217 atoms): 27 to 35 s each on one H100.", "RPBE stresses of the perfect crystal, for its lattice, in the DFT code (1 atoms): 5 s on 16 vCPUs (AMD EPYC).", "RPBE single point, with a search for lower electronic states, in the DFT code, 12 runs (215 to 217 atoms): 29 to 41 s each on one H100.", "r²SCAN single point, with a search for lower electronic states, in the DFT code, 7 runs (107 to 216 atoms): 29 to 52 s each on one H200.", "PBEsol single point, with a search for lower electronic states, in the DFT code (216 atoms): 29 s on one H200.", "RPBE single point, with a search for lower electronic states, in the DFT code (216 atoms): 28 s on one H200.", "r²SCAN relaxations of forms, paths and saddles in the DFT code, 11 runs (107 to 108 atoms): 127 to 453 s each on 8 vCPUs (AMD EPYC, Intel Xeon).", "PBEsol single point, with a search for lower electronic states, in the DFT code, 5 runs (107 to 108 atoms): 311 to 593 s each on 8 vCPUs (AMD EPYC, Intel Xeon).", "RPBE single point, with a search for lower electronic states, in the DFT code, 5 runs (107 to 108 atoms): 339 to 633 s each on 8 vCPUs (AMD EPYC, Intel Xeon).", "r²SCAN single point, with a search for lower electronic states, in the DFT code (108 atoms): 371 s on 16 vCPUs (AMD EPYC)."]}